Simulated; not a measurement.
{"title": "Hydrogen abstraction by a radical, on α-cristobalite SiO₂(101) with 4.9 single silanols per nm²: first Ta(NMe₂)₅ binds at O–H and loses NMe₂ as HNMe₂; and in this step the radical NH₂ takes a hydrogen from the grafted group's NMe₂", "sort": "hydrogen abstraction by a radical", "process": "Steps of this sort occur in a plasma's half-cycle of atomic layer deposition. These molecules and this surface are one of many combinations that were calculated for comparison, and need not be a working process.", "equation": "O–Ta(NMe₂)₄* + NH₂ → O–Ta(NMe₂)₃(NMeCH₂)* + NH₃", "notation": "A star marks what is bound to the surface. The atoms before a grafted atom count the surface's hydrogens that its ligands have taken, and it may be bonded to more. NMe₂ is dimethylamido.", "surface": "α-cristobalite SiO₂(101) with 4.9 single silanols per nm², carrying the product of O–H* + Ta(NMe₂)₅ → O–Ta(NMe₂)₄* + HNMe₂. Its Ta atom is bonded to one O of the face's own", "molecules": ["Ta(NMe₂)₅, pentakis(dimethylamido)tantalum (PDMAT)", "NH₂, amino radical"], "series": [{"series": "on several surfaces: first Ta(NMe₂)₅ binds at X–H and loses NMe₂ as HNMe₂; and in this step the radical NH₂ takes a hydrogen from the grafted group's NMe₂", "what_changes": "the surface", "here": "α-cristobalite SiO₂(101) with 4.9 single silanols per nm²"}, {"series": "on α-cristobalite SiO₂(101) with 4.9 single silanols per nm²: first Ta(NMe₂)₅ binds at O–H and loses NMe₂ as HNMe₂; and in this step the radical R takes a hydrogen from the grafted group's NMe₂", "what_changes": "the radical R", "here": "NH₂"}], "method": {"slab": "The slab was cut from the bulk crystal, with two sheets of tetrahedra. Its lowest layers are held at the bulk's places, and their cut bonds are capped with H. Its top was annealed with the learned potential PET-MAD-S 1.6, and r²SCAN+rVV10 then chose among several forms. The cell has r²SCAN+rVV10's own lattice constants. For this record DFT relaxed all but the 40 held atoms of the slab's 148 (TaSi₃₂C₈H₃₉N₄O₆₄), in a periodic cell of 12.86 by 12.86 Å at 99° (1.63 nm²) that is 30 Å high. Any DFT that went into making the slab beforehand, as for its lattice constants, was done in our DFT code, another plane-wave PAW code.", "dft": "Plane-wave PAW DFT in VASP 6.6.1, with a cutoff of 500 eV, the Γ point alone, Gaussian smearing of 0.01 eV and a dipole correction. Each gas is one molecule in a box, at the same cutoff. The PAW datasets are VASP's C_GW_new, H_GW, N_GW_new, O_GW_new, Si and Ta_sv_GW, whose projectors are applied in real space on slabs. Structures were converged on r²SCAN+rVV10's own forces, to 0.03 eV/Å unless a doubt says otherwise, by our optimiser, in which a learned potential only chooses the next point. Each energy is then a single point from a fresh start, with its total moment held at a whole number. Where a closed shell on a slab had orbitals that polarise easily, or a narrow gap, a start with opposed moments was tried too, and a triplet if that won, if the gap was narrow or, in r²SCAN+rVV10, if one atom had filled and empty levels close together. A molecule with a small gap was tried at other total moments. Other methods began from r²SCAN+rVV10's moments, and on a slab kept an open shell's total. The lowest state is given, and that search can miss a lower one. The values in HSE06-D3(BJ), rev-vdW-DF2 and RPBE are such single points on r²SCAN+rVV10's structures, and not those methods' own minima or saddles. RPBE has no dispersion term, so can put a state that dispersion binds, as it does a large adsorbed molecule, far too high. Short launches in RPBE start each run, seed its spins, and print the charges of r²SCAN+rVV10's orbitals, which they then hold still. Their energies and forces, of which VASP can warn, aren't used.", "search": "The radical was set down by rule at the 2 most open sites, and the path was sought in DFT from there, with no wider search. Each saddle has a negative curvature in DFT, and was followed down on both sides. Another path, or another reaction altogether, may exist.", "zero_point_terms": "They are harmonic, from the vibrations of 8 atoms at and around the reacting bonds, with all the others held. Each is for r²SCAN+rVV10's own states, and needn't suit a method whose value is between others. DFT's are from central differences of 0.03 Å, which soften the turning of an X–H, so that a free H₂'s or HF's reads up to about 200i cm⁻¹. "}, "known_errors": ["This sort of step hasn't been checked against measurements. Where 17 of our saddles' energies from the gas were set against experiments, mostly for small molecules on silicon and metals, r²SCAN+rVV10 was off by 0.38 eV on average (70% of their mean size), and too low in 16. On the same structures the error was 0.30 eV (55%) in rev-vdW-DF2, 0.28 eV (51%) in RPBE. These checks, and any counts of repeated searches, are from calculations in our DFT code, another code. On our DFT code's structures for 81 cases, VASP's barriers and energies differed from that code's by a mean 0.016 eV in r²SCAN+rVV10 (1.4% of their mean size), by 0.009 eV or less in HSE06-D3(BJ) and RPBE (under 1%), and by 0.031 eV in rev-vdW-DF2 (3%). In the 38 quickest of 64 cases that were repeated whole, r²SCAN+rVV10's values differed by a median 0.013 eV (1%). But three of those searches ended with another path or site, and had values up to fourfold, or 1.5 eV, apart.", "In our DFT code, a finer k-mesh moved barriers and reaction energies by under 0.01 eV on average (under 1%), and by 0.17 eV at most.", "Energies are electronic ones, extrapolated to no smearing, with no zero-point, thermal or entropy terms and no spin–orbit coupling. They hold for this slab and coverage, and the slab's size wasn't varied for this case."], "doubts": ["Some of these results are doubtful; see the notes after them."], "reacting_bonds": {"site_and_mechanism": "from a CH₃ bonded to one N", "bonds_to_form": ["N149–H145"], "bonds_to_break": ["C140–H145"]}, "outcome": "One saddle was found on the path. The path's largest rise is from the path's end to the products apart.", "values": [{"quantity": "barrier", "definition": "The energy of the saddle less that of the path's start.", "eV": {"r²SCAN+rVV10": 0.01, "HSE06-D3(BJ)": 0.04, "rev-vdW-DF2": -0.05, "RPBE": -0.02}, "agreement": "The slab's 3 methods with dispersion disagree on the sign, and span 0.09 eV.", "zero_point_term_to_add_eV": {"r²SCAN+rVV10": -0.01}}, {"quantity": "saddle's energy from the gas", "definition": "The energy of the saddle less that of the reactants apart. It's negative where the saddle lies below the gas's level.", "eV": {"r²SCAN+rVV10": -0.13, "HSE06-D3(BJ)": -0.04, "rev-vdW-DF2": -0.28, "RPBE": -0.05}, "agreement": "The slab's 3 methods with dispersion agree on the sign, and span 0.24 eV, or 185% of r²SCAN+rVV10's value. RPBE, without dispersion, has the same sign as r²SCAN+rVV10.", "zero_point_term_to_add_eV": {"r²SCAN+rVV10": 0.02}}, {"quantity": "reverse barrier", "definition": "The energy of the saddle less that of the path's end.", "eV": {"r²SCAN+rVV10": 0.96, "HSE06-D3(BJ)": 1.04, "rev-vdW-DF2": 0.93, "RPBE": 0.95}, "agreement": "The slab's 3 methods with dispersion span 0.11 eV, or 11% of r²SCAN+rVV10's value.", "zero_point_term_to_add_eV": {"r²SCAN+rVV10": -0.06}}, {"quantity": "largest rise", "definition": "Each method's own largest rise from one state to a later one, between the reactants and the products, among the states that it calculated. In r²SCAN+rVV10 it's from the path's end to the products apart.", "eV": {"r²SCAN+rVV10": 0.14, "HSE06-D3(BJ)": 0.11, "rev-vdW-DF2": 0.12, "RPBE": 0.0}, "agreement": "The slab's 3 methods with dispersion span 0.03 eV, or 21% of r²SCAN+rVV10's value.", "zero_point_term_to_add_eV": {"r²SCAN+rVV10": -0.03}}, {"quantity": "adsorption energy", "definition": "The energy of the path's start less that of the reactants apart. It's negative where the gas binds, before it reacts. That state is only where the aimed path led, and no other place was searched.", "eV": {"r²SCAN+rVV10": -0.14, "HSE06-D3(BJ)": -0.08, "rev-vdW-DF2": -0.23, "RPBE": -0.03}, "agreement": "The slab's 3 methods with dispersion agree on the sign, and span 0.15 eV, or 107% of r²SCAN+rVV10's value.", "zero_point_term_to_add_eV": {"r²SCAN+rVV10": 0.03}}, {"quantity": "reaction energy", "definition": "The energy of the products apart less that of the reactants apart. It's negative where the step releases energy. The surface after was relaxed from this path's end, and may not be in its lowest form.", "eV": {"r²SCAN+rVV10": -0.95, "HSE06-D3(BJ)": -0.96, "rev-vdW-DF2": -1.1, "RPBE": -1.05}, "agreement": "The slab's 3 methods with dispersion agree on the sign, and span 0.15 eV, or 16% of r²SCAN+rVV10's value. RPBE, without dispersion, has the same sign as r²SCAN+rVV10.", "zero_point_term_to_add_eV": {"r²SCAN+rVV10": 0.05}}, {"quantity": "reaction energy before anything leaves", "definition": "The energy of the path's end less that of the reactants apart.", "eV": {"r²SCAN+rVV10": -1.1, "HSE06-D3(BJ)": -1.08, "rev-vdW-DF2": -1.22, "RPBE": -1.0}, "agreement": "The slab's 3 methods with dispersion agree on the sign, and span 0.14 eV, or 13% of r²SCAN+rVV10's value. RPBE, without dispersion, has the same sign as r²SCAN+rVV10.", "zero_point_term_to_add_eV": {"r²SCAN+rVV10": 0.08}}, {"quantity": "desorption energy of what leaves", "definition": "The energy of the products apart less that of the path's end. It includes the surface's relaxation afterwards, and no barrier to it was searched for.", "eV": {"r²SCAN+rVV10": 0.14, "HSE06-D3(BJ)": 0.11, "rev-vdW-DF2": 0.12, "RPBE": -0.05}, "agreement": "The slab's 3 methods with dispersion agree on the sign, and span 0.03 eV, or 21% of r²SCAN+rVV10's value. RPBE, without dispersion, has the opposite sign to r²SCAN+rVV10.", "zero_point_term_to_add_eV": {"r²SCAN+rVV10": -0.03}}], "rate_constants": {"about": "log₁₀ of rates in s⁻¹ over one saddle at one site, by harmonic transition-state theory. Each takes its method's energies, and r²SCAN+rVV10's quantum vibrations of the atoms that the zero-point terms cover, with those under 50 cm⁻¹ raised to that. The spread is that of the methods with dispersion. It isn't the whole error, since tunnelling, other paths, anharmonic motion and the other atoms' entropy are left out. None is given where a barrier is too low for the theory, or from a molecule that the method binds by under 3kT. They haven't been checked against measurements, and aren't rates of growth or etching.", "tables": [{"of": "From the gas over the saddle. It's for a free site and an ideal gas at 1 Torr, and holds while adsorbed molecules mostly desorb again. None is given where they would mostly fill the site.", "rates": [{"celsius": 100, "log10_per_second": {"r²SCAN+rVV10": 5.1, "HSE06-D3(BJ)": 3.8, "rev-vdW-DF2": null, "RPBE": 4.0}}, {"celsius": 200, "log10_per_second": {"r²SCAN+rVV10": 4.8, "HSE06-D3(BJ)": 3.8, "rev-vdW-DF2": null, "RPBE": 3.9}}, {"celsius": 300, "log10_per_second": {"r²SCAN+rVV10": 4.6, "HSE06-D3(BJ)": 3.8, "rev-vdW-DF2": null, "RPBE": 3.9}}, {"celsius": 400, "log10_per_second": {"r²SCAN+rVV10": 4.5, "HSE06-D3(BJ)": 3.8, "rev-vdW-DF2": null, "RPBE": 3.9}}]}, {"of": "Backwards from the path's end over the saddle. The molecule can desorb instead, so this doesn't rank gases by how readily they react.", "rates": [{"celsius": 100, "log10_per_second": {"r²SCAN+rVV10": -0.7, "HSE06-D3(BJ)": null, "rev-vdW-DF2": null, "RPBE": null}}]}]}, "notes": ["A separate search over sites and conformers found no product of this equation alone that lies more than 0.05 eV below this path's.", "HSE06-D3(BJ)'s exact exchange is on VASP's coarser grid (PRECFOCK = Fast). "], "states": {"about": "All of these are r²SCAN+rVV10's, unless a key names another method. An atom's number is its place in the cell, and a bonded neighbour is any atom within about 1.3 times the sum of the covalent radii, which at a saddle can be a mere contact. Energies count from the surface before the step, with any arriving gas far away. An imaginary wavenumber is from DFT's curvature along a direction that the optimiser's model gave, so its size is roughly a lower limit. Stiff vibrations are the harmonic ones above 1300 cm⁻¹, of the atoms around the reacting bonds alone. An atom's moment is that within its Voronoi cell. A slab's gap and edges are those of the whole thin slab at its k-points, surface states and underside included, so they aren't the material's own. Where a molecule has no bound empty level, its LUMO is a state of its box. The dipole is the whole cell's, and is positive where its positive end is on top. Bader's charges are from VASP's smooth valence density, in basins that critic2 found, and in tests lay up to 0.23 e from those of our DFT code (about 6% of Si's, and 10% of H's). ", "in_order": [{"state": "the surface before the step", "is": "a minimum", "lengths_Å": {"C140–H145": 1.1}, "stiff_vibrations_per_cm": [1427, 1471, 1484, 2937, 2971, 3127], "bonded_neighbours_Å": {"C140": "H143 1.09, H144 1.10, H145 1.10, N141 1.45", "H145": "C140 1.10"}, "bader_charges_e": {"C140": 0.48, "H145": -0.08}, "gap_eV": {"r²SCAN+rVV10": 3.81, "HSE06-D3(BJ)": 4.71}, "band_edges_from_the_vacuum_eV": {"r²SCAN+rVV10": {"highest_filled": -5.06, "lowest_empty": -1.26}, "HSE06-D3(BJ)": {"highest_filled": -5.67, "lowest_empty": -0.96}}, "dipole_e_Å": 0.61}, {"state": "the arriving gas", "is": "a molecule of NH₂", "stiff_vibrations_per_cm": [1527, 3339, 3430], "bonded_neighbours_Å": {"N149": "H150 1.03, H151 1.03"}, "bader_charges_e": {"N149": -0.76}, "moments_muB": {"molecule": 1.0, "N149": 0.86}, "homo_lumo_gap_eV": {"r²SCAN+rVV10": 3.94, "HSE06-D3(BJ)": 5.16}}, {"state": "the path's start", "is": "a minimum", "energy_eV": -0.14, "lengths_Å": {"N149–H145": 1.99, "C140–H145": 1.12}, "bonded_neighbours_Å": {"C140": "H143 1.09, H144 1.10, H145 1.12, N141 1.44", "H145": "C140 1.12", "N149": "H151 1.03, H150 1.03"}, "bader_charges_e": {"C140": 0.39, "H145": 0.04, "N149": -0.86, "sum over the atoms from the gas": -0.09}, "moments_muB": {"cell": 1.0, "N149": 0.74}, "gap_eV": {"r²SCAN+rVV10": 1.51, "HSE06-D3(BJ)": 2.31}, "dipole_e_Å": 0.65}, {"state": "the saddle", "is": "a saddle", "energy_eV": -0.13, "lengths_Å": {"N149–H145": 1.6, "C140–H145": 1.18}, "angles_deg": {"C140–H145–N149": 179}, "bonded_neighbours_Å": {"C140": "H143 1.09, H144 1.10, H145 1.18, N141 1.42", "H145": "C140 1.18", "N149": "H151 1.03, H150 1.03"}, "bader_charges_e": {"C140": 0.46, "H145": 0.14, "N149": -0.96}, "moments_muB": {"cell": 1.0, "N149": 0.58, "C140": 0.11}, "gap_eV": {"r²SCAN+rVV10": 1.63, "HSE06-D3(BJ)": 2.45}, "dipole_e_Å": 0.46}, {"state": "the path's end", "is": "a minimum", "energy_eV": -1.1, "lengths_Å": {"N149–H145": 1.02, "C140–H145": 2.41}, "stiff_vibrations_per_cm": [1479, 1651, 1660, 3112, 3239, 3391, 3518, 3562], "bonded_neighbours_Å": {"C140": "H143 1.08, H144 1.09, N141 1.35", "H145": "N149 1.02", "N149": "H151 1.01, H150 1.01, H145 1.02"}, "bader_charges_e": {"C140": 0.42, "H145": 0.43, "N149": -1.27}, "moments_muB": {"cell": 1.0, "C140": 0.43, "Ta112": 0.23}, "gap_eV": {"r²SCAN+rVV10": 1.42, "HSE06-D3(BJ)": 2.07}, "dipole_e_Å": 0.63}, {"state": "the surface after the step", "is": "a minimum", "stiff_vibrations_per_cm": [1484, 3120, 3251], "bonded_neighbours_Å": {"C140": "H143 1.08, H144 1.09, N141 1.34"}, "bader_charges_e": {"C140": 0.51}, "moments_muB": {"cell": 1.0, "C140": 0.45, "Ta112": 0.25}, "gap_eV": {"r²SCAN+rVV10": 1.45, "HSE06-D3(BJ)": 2.08}, "band_edges_from_the_vacuum_eV": {"r²SCAN+rVV10": {"highest_filled": -3.32, "lowest_empty": -1.87}, "HSE06-D3(BJ)": {"highest_filled": -3.67, "lowest_empty": -1.59}}, "dipole_e_Å": 0.58}, {"state": "the leaving gas", "is": "a molecule of NH₃", "lengths_Å": {"N149–H145": 1.01}, "stiff_vibrations_per_cm": [1662, 1665, 3448, 3570, 3572], "bonded_neighbours_Å": {"H145": "N149 1.01", "N149": "H145 1.01, H151 1.01, H150 1.01"}, "bader_charges_e": {"H145": 0.41, "N149": -1.21}, "homo_lumo_gap_eV": {"r²SCAN+rVV10": 6.2, "HSE06-D3(BJ)": 6.75}}]}, "structures": {"about": "Positions in Å of the reacting groups and the atoms that hold them, with the vacuum along +z. The slab is periodic in its plane, so two bonded atoms may be printed a cell apart. The minima and saddles are r²SCAN+rVV10's.", "the path's start": "C140 4.17 13.85 18.83; N141 4.12 12.60 18.13; H143 4.36 14.68 18.16; H144 3.23 14.04 19.39; H145 4.98 13.82 19.60; N149 6.36 13.42 20.98; H150 6.78 14.35 20.85; H151 5.71 13.57 21.75", "the saddle": "C140 4.15 13.81 18.83; N141 4.12 12.58 18.14; H143 4.20 14.67 18.15; H144 3.31 13.93 19.53; H145 5.11 13.86 19.51; N149 6.41 13.93 20.45; H150 6.70 14.87 20.15; H151 5.90 14.12 21.32", "the path's end": "C140 3.84 13.81 18.72; N141 4.09 12.62 18.16; H143 3.90 14.71 18.12; H144 3.48 13.87 19.75; H145 6.01 14.44 19.54; N149 6.97 14.40 19.90; H150 7.50 15.07 19.36; H151 6.93 14.77 20.85"}, "notes_on_the_results": {"doubts": ["The radical takes a hydrogen bond from a surface OH neither at the path's start nor at its top saddle. "]}, "run_times": ["search for the lowest product with the learned potential PET-MAD and D3(BJ), 2 runs (151 to 158 atoms): 626 to 1,082 s each on 16 vCPUs (AMD EPYC).", "first guesses at the step's saddles with the learned potential PET-MAD and D3(BJ) (158 atoms): 570 s on 16 vCPUs (Intel Xeon).", "relaxations with a learned potential, and not DFT (148 atoms): 40 s on one shared H100.", "checks of the proposed structures with the learned potential PET-MAD and D3(BJ) (158 atoms): 87 s on 8 vCPUs (AMD EPYC).", "r²SCAN+rVV10 relaxation in VASP, with the learned potential PET-MAD choosing the steps, 11 runs (112 to 148 atoms): 649 to 5,700 s each on 32 vCPUs (AMD EPYC, Intel Xeon).", "r²SCAN+rVV10 single point in VASP, after a rough start in RPBE, 14 runs (112 to 151 atoms): 365 to 1,461 s each on 32 vCPUs (AMD EPYC, Intel Xeon).", "r²SCAN+rVV10 relaxation of a molecule in VASP, with the learned potential PET-MAD choosing the steps, 3 runs (3 to 46 atoms): 85 to 4,478 s each on 8 vCPUs (AMD EPYC, Intel Xeon).", "r²SCAN+rVV10 single point of a molecule in VASP, after a rough start in RPBE, 3 runs (3 to 46 atoms): 104 to 8,019 s each on 8 vCPUs (AMD EPYC).", "r²SCAN+rVV10 search for saddles and their ends in VASP, with the learned potential PET-MAD choosing the steps (151 atoms): 12,511 s on 32 vCPUs (AMD EPYC).", "rev-vdW-DF2 single point of a molecule in VASP, after a rough start in RPBE, 2 runs (3 to 4 atoms): 27 to 164 s each on 8 vCPUs (AMD EPYC).", "RPBE single point of a molecule in VASP, after a rough start in RPBE, 2 runs (3 to 4 atoms): 20 to 84 s each on 8 vCPUs (AMD EPYC).", "HSE06-D3(BJ) single point of a molecule in VASP, after a rough start in RPBE, 2 runs (3 to 4 atoms): 26 to 76 s each on 8 vCPUs (AMD EPYC).", "rev-vdW-DF2 single point in VASP, after a rough start in RPBE, 5 runs (147 to 151 atoms): 639 to 1,157 s each on 16 vCPUs (AMD EPYC, Intel Xeon).", "RPBE single point in VASP, after a rough start in RPBE, 5 runs (147 to 151 atoms): 403 to 682 s each on 16 vCPUs (AMD EPYC).", "HSE06-D3(BJ) single point in VASP, after a rough start in RPBE, 5 runs (147 to 151 atoms): 1,253 to 5,540 s each on 32 vCPUs (AMD EPYC, Intel Xeon).", "r²SCAN+rVV10 force constants by finite differences in VASP, 5 runs (147 to 151 atoms): 2,853 to 16,004 s each on 32 vCPUs (AMD EPYC, Intel Xeon).", "r²SCAN+rVV10 force constants by finite differences in VASP, 2 runs (3 to 4 atoms): 528 to 2,277 s each on 8 vCPUs (AMD EPYC)."]}